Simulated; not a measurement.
{"formula": "Fr2PuBr6", "space_group": "Fm-3m", "property": "electric field gradients and quadrupole couplings", "method": {"name": "r²SCAN+U (U = 1 eV on Pu)", "program": "dft", "known_error": "In our tests on 74 crystals, none a known magnet or with a U, 83 quadrupole couplings lay typically 10% from the measured ones, but small ones can be far off, and in four salts with nearly degenerate d orbitals Fe's Mössbauer splittings were mostly 1.6 to 3 times too large."}, "notes": ["The gradients are for atoms at rest. Vzz is the tensor's principal value of largest size. A coupling is the size of eQVzz/h, for the isotope's tabulated quadrupole moment Q (Stone, IAEA, INDC(NDS)-0833, 2021).", "Spin–orbit coupling is left out, which can move the gradients at and beside Pu. In our tests it moved some heavy elements' by next to nothing, and Bi's in Bi₂Se₃ by over half.", "We haven't compared a gradient at Fr with measurement, so the known error doesn't cover it.", "The gradients are those of the magnetic state, whose order, uneven filling of the orbitals or slight distortion can give a site a gradient or an asymmetry that the structure's symmetry forbids. Where it makes a site's atoms differ, the largest is given. An NQR line leaves out the hyperfine field of that order, which would split it.", "The remaining notes are on the crystal's structure and ground state.", "Nearly all the compounds of Fr from which the hull is built are copies of like elements' compounds, so a missing competing phase is likelier than usual.", "r²SCAN+U can choose the wrong magnetic order, or give one to a crystal that really has none."], "caution": "The crystal's structure or ground state is in some doubt; see the notes after the results.", "structure": {"cell": {"a": 11.285}, "sites": [["Fr", "8c", 0.25, 0.25, 0.25], ["Pu", "4a", 0, 0, 0], ["Br", "24e", 0.2449, 0, 0]], "relaxed_in": "r²SCAN+U (U = 1 eV on Pu)", "starting_structure": "a guess, made by putting other elements into another crystal's structure, with its cell estimated from like compounds, by learned potentials and a fit to DFT's volumes"}, "values": {"sites": {"Fr": {"Vzz_1e21_V_per_m2": 1.03, "asymmetry": 0.0}, "Pu": {"Vzz_1e21_V_per_m2": null}, "Br": {"Vzz_1e21_V_per_m2": 9.84, "asymmetry": 0.13, "Vzz_axis": "towards a neighbouring Pu", "isotope": "79Br", "quadrupole_coupling_size_MHz": 73.5, "highest_NQR_line_MHz": 36.8}}}, "ground_state": {"method": "r²SCAN+U", "program": "dft", "energy_above_hull_meV_per_atom": 0, "magnetic_order": "antiferromagnetic"}, "notes_on_the_results": {"notes": ["In 10²¹ V/m², Vzz comes out as −19.8 (asymmetry 0.00) at Pu. That isn't given as a value, since the f shell may be partly filled, and this calculation can't be relied on for which of its orbitals are filled.", "Among the atoms of Br, Vzz lies along 3 different directions.", "By Löwdin's projections, Br's p orbital along the axis of Vzz holds 1.72 electrons, and the two across it 1.84 each on average. These counts move charge from anions to cations, so they compare only between sites with like neighbours, and to about 0.03 electron. In our tests an imbalance of under 0.2 electron followed the gradient poorly.", "The remaining notes are on the crystal's structure and ground state.", "The ground state's moments on plutonium are the spins alone, without the orbital moments that spin–orbit coupling brings. The real moments on plutonium, and their order, may be quite different, or they may vanish.", "The spins lie 7.9 Å or more apart and hardly couple, so they would be paramagnetic at all but the lowest temperatures.", "An order of the f orbitals strains the crystal by up to 1.0% and shifts atoms by up to 0.03 Å, which is averaged out in the structure that is given.", "The electrons with a U may settle in several states, and this is the lowest that a search found in this cell."]}, "run_times": {"this_property": ["r²SCAN+U single point with electric field gradients (18 atoms, 64 k-points, spin-polarised): 48 s on 16 vCPUs (Intel Xeon).", "r²SCAN+U single point (18 atoms, 64 k-points, spin-polarised): 53 s on 16 vCPUs (Intel Xeon).", "Together these used 27 vCPU-minutes."]}}